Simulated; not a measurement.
{"formula": "MgSO4", "space_group": "Cmcm", "property": "doping limits", "method": {"name": "r²SCAN supercells of the charged native defects, at one k-point, corrected for their size, and set against HSE06's band edges", "program": "VASP 6.6.1, with our DFT code for the band edges and the permittivity, and pydefect 0.10.1 for the correction", "known_error": "Where two crystals' limits differed by 0.75 eV or more, the one with the lower value had reached the higher measured carrier density in 26 of 26 p-type pairs, mostly against three oxides, and 36 of 47 n-type ones, and in wide gaps the limits can be too hopeful by 0.7 eV or more."}, "notes": ["The limits are from vacancies of Mg, S and O; the vacancy of a whole SO₄ ion; interstitial Mg, S and O; the antisites O on Mg, O on S, Mg on O, S on O, S on Mg and Mg on S. Net charges are in brackets, with any spin. With its electrons paired, each is taken at its usual charges, or, if it has none, at growing charges of both signs, up to one that is too great for it, and beyond 4 only as far as its ions' full charges lead. Unpaired electrons are tried where one of those states has a level for them. A listed state needn't be the defect's stable one anywhere in the gap, and at a high charge may include carriers that the host traps beside it. No molecular ion was calculated as an interstitial. The supercell has 96 atoms, and its images lie 10.4 Å apart. There, at one mean-value k-point, away from Γ, VASP relaxed 98 defect structures with PBEsol, and then, with r²SCAN, each defect's best at each charge that it held. A relaxation stops, often at its first step in the second functional, once it is predicted to gain under 4 meV more in the first or 8 meV in the second, and that gain is counted. One that runs out of steps may have up to 50 meV left. The size correction (after Kumagai and Oba) uses a static permittivity of 5.0 to 8.6 by axis.", "A limit is the Fermi level at which the first of these native defects costs nothing, and says nothing of whether a dopant dissolves or is shallow.", "The remaining notes are on the crystal's structure and ground state.", "The gap in r²SCAN is typically 20 to 30% too narrow, by our tests."], "caution": "Some of these results are doubtful; see the notes after them.", "structure": {"cell": {"a": 5.184, "b": 7.899, "c": 6.464}, "sites": [["Mg", "4a", 0, 0, 0], ["S", "4c", 0, 0.351, 0.25], ["O", "8f", 0, 0.2493, 0.0621], ["O", "8g", 0.2346, 0.4622, 0.25]], "relaxed_in": "r²SCAN", "starting_structure": "a measured one from the Crystallography Open Database"}, "values": {"host_band_gap_eV": 7.79, "p_type_limit_above_valence_band_eV": 0.93, "n_type_limit_below_conduction_band_eV": 2.8, "growth_for_these_limits": "the best for each doping", "are_only_lower_bounds": true}, "ground_state": {"method": "r²SCAN", "program": "our DFT code", "energy_above_hull_meV_per_atom": 0, "magnetic_order": "none"}, "notes_on_the_results": {"notes": ["Aligned by the mean electrostatic potential, HSE06's valence-band top lies 0.87 eV below r²SCAN's, and its conduction-band bottom 0.38 eV above r²SCAN's, whose gap is 6.53 eV with the supercell's settings. The chemical potentials are bounded by the crystal's competing phases, calculated in our DFT code with r²SCAN at 0 K, and by O₂ at 1000 K and 1 bar, with free energies from CODATA and the NIST-JANAF tables. Any lower form of its own formula is ignored.", "p-type limit: 0.93 eV, counted from the valence-band top into the gap. With the Fermi level there, interstitial Mg (2+) costs nothing. This is in the growth that favours p-type doping most, with chemical potentials, counted from the elements at 0 K, of −6.45 eV for Mg, −1.89 eV for S and −1.10 eV for O, in equilibrium with O₂ gas at 1000 K and 1 bar and solid MgS₂O₇ from the Materials Project.", "In that growth, with the Fermi level at the valence-band top, the formation energies, in the order in which the donors would pin it, are −1.86 eV for interstitial Mg (2+), −0.69 eV for the SO₄ vacancy (2+), 0.10 eV for the O vacancy (2+), 0.51 eV for Mg on O (3+, spin 1/2), 1.12 eV for Mg on O (4+), 0.67 eV for Mg on O (2+), 2.48 eV for interstitial S (4+), 1.88 eV for interstitial S (3+, spin 1/2), 2.52 eV for S on O (4+), 2.42 eV for S on O (3+, spin 1/2), 1.64 eV for S on Mg (2+), 0.90 eV for the O vacancy (+, spin 1/2), 1.95 eV for S on O (2+), 3.04 eV for S on Mg (+, spin 1/2), 3.04 eV for S on O (+, spin 1/2), 3.22 eV for interstitial Mg (+, spin 1/2), 7.35 eV for O on S (2+), 4.51 eV for the SO₄ vacancy (+, spin 1/2), 5.18 eV for O on Mg (+, spin 3/2), 6.08 eV for Mg on O (+, spin 1/2) and 7.05 eV for O on S (+, spin 1/2). Where a defect costs more at a greater charge, by these energies it never takes that charge with the Fermi level in the gap. Interstitial Mg (2+) has 6 O at 1.99 to 2.27 Å.", "n-type limit: 2.80 eV, counted from the conduction-band bottom into the gap. With the Fermi level there, the Mg vacancy (2−) costs nothing. This is in the growth that favours n-type doping most, with chemical potentials, counted from the elements at 0 K, of −3.68 eV for Mg, 0.00 eV for S and −2.26 eV for O, in equilibrium with elemental S and solid MgO from the Materials Project.", "In that growth, with the Fermi level at the conduction-band bottom, the formation energies, in the order in which the acceptors would pin it, are −5.60 eV for the Mg vacancy (2−), −2.04 eV for interstitial O (2−), −1.36 eV for S on O (2−), −2.64 eV for O on Mg (4−), −1.52 eV for S on O (3−, spin 1/2), −1.06 eV for O on Mg (3−, spin 1/2), −1.31 eV for Mg on S (4−), −0.84 eV for S on O (4−), 0.54 eV for O on S (5−, spin 1/2), 0.21 eV for the Mg vacancy (−, spin 1/2), 1.34 eV for O on S (4−), 0.81 eV for O on Mg (2−), 2.14 eV for Mg on O (4−), 0.78 eV for S on O (−, spin 1/2), 2.58 eV for Mg on O (3−, spin 1/2), 3.09 eV for O on S (3−, spin 1/2), 1.77 eV for interstitial O (−, spin 1/2), 4.67 eV for Mg on O (2−), 5.99 eV for O on S (2−), 3.83 eV for O on Mg (−, spin 1/2), 4.74 eV for Mg on O (−, spin 1/2) and 9.82 eV for O on S (−, spin 1/2). Where a defect costs more at a greater charge, by these energies it never takes that charge with the Fermi level in the gap. For the S vacancy (6−), a lower form of O on Mg (4−) and Mg on S (3−) there is only a rough estimate from PBEsol, by which each would pin the Fermi level later. Around the Mg vacancy (2−), its 6 nearest O (at first 2.01 to 2.14 Å away) move about 0.15 Å outwards.", "HSE06 often falls short in a gap this wide. DD-RSH-CAM, a hybrid whose exact exchange follows the crystal's screening in r²SCAN, puts the band edges 10.7 eV apart, by our DFT code and without spin–orbit coupling. In oxides that is often 0.5 eV or more too wide. With its edges in place of HSE06's, the same defects would give a p-type limit of 2.95 eV and an n-type limit of 3.70 eV. That can't be trusted across so large a difference, but the limits from HSE06 are probably too hopeful.", "Interstitial S (6+), interstitial S (5+), O on Mg (2+), O on S (4+), O on S (3+), S on O (6+), S on O (5+), S on Mg (4+) and S on Mg (3+) are left out, since each doesn't hold that charge here, and takes electrons from the valence band or from distant atoms. O on S (6−) is left out, since it doesn't hold that charge here, and gives electrons to the conduction band or to distant atoms. Whether a defect holds a charge was tested only in PBEsol or r²SCAN, so a state that is left out might be held with the Fermi level between r²SCAN's band edge and HSE06's. One of the runs for each of O on S (4−), O on S (6−) and S on O (4−) gave no usable energy, so a cheaper form may have been missed."]}, "run_times": {"this_property": ["Our DFT code, r²SCAN single point (12 atoms, 72 k-points): 6 s on 4 vCPUs (AMD EPYC).", "Our DFT code, HSE06 single point with band energies (12 atoms, 48 k-points, bands at 1 k-point): 16 s on 16 vCPUs (AMD EPYC).", "Our DFT code, r²SCAN single point with band energies (12 atoms, 180 k-points, bands at 4 k-points): 10 s on 4 vCPUs (AMD EPYC).", "Our DFT code, r²SCAN DFPT Γ-point phonons, permittivity and Born charges with their ground state (12 atoms, 72 k-points, further k-points of its own for the field's response): 17 s on 16 vCPUs (AMD EPYC).", "pydefect, finite-size charge corrections, 140 runs: 1 to 4 s each on 4 vCPUs, summing to 6.3 min.", "Our DFT code, r²SCAN DFPT permittivity and Born charges with their ground state (12 atoms, 72 k-points, further k-points of its own for the field's response): 6 s on 16 vCPUs (AMD EPYC).", "Our DFT code, RPA@r²SCAN dielectric matrix at one q-point with its ground state (12 atoms, 4 k-points, 1,188 empty bands, 150 eV screening cutoff): 15 s on 16 vCPUs (AMD EPYC).", "Our DFT code, DD-RSH-CAM single point (12 atoms, 48 k-points): 15 s on 16 vCPUs (AMD EPYC).", "Our DFT code, DD-RSH-CAM's screened stand-in single point with band energies (12 atoms, 48 k-points, bands at 1 k-point): 18 s on 16 vCPUs (AMD EPYC).", "Its runs, timed or not, include those on the perfect crystal, and any on an element, but not those behind its hull of competing phases."]}}